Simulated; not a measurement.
{"formula": "CaIrInSn", "space_group": "Amm2", "property": "band gap", "method": {"name": "HSE06, without phonons or spin–orbit coupling", "program": "dft", "known_error": "In our tests HSE06 closed several narrow gaps, of up to 0.3 eV, and an optical one of 0.75 eV. A zero can also be false where the real crystal has a lower symmetry."}, "structure": {"cell": {"a": 7.695, "b": 4.35, "c": 10.672}, "sites": [["Ca", "2a", 0, 0, 0], ["Ca", "2b", 0.5, 0, 0.134], ["Ir", "2a", 0, 0, 0.2783], ["Ir", "2b", 0.5, 0, 0.8513], ["In", "4c", 0.3007, 0, 0.423], ["Sn", "4c", 0.2009, 0, 0.7171]], "relaxed_in": "r²SCAN", "starting_structure": "a calculated one from the Open Quantum Materials Database"}, "values": {"band_gap_eV": 0.0, "band_gap_with_spin_orbit_eV": null}, "ground_state": {"method": "r²SCAN", "program": "dft", "energy_above_hull_meV_per_atom": 0, "band_gap_eV": 0.0, "band_gap_with_spin_orbit_eV": 0.0, "magnetic_order": "none"}, "notes_on_the_results": {"notes": ["HSE06 with spin–orbit coupling wasn't run, since so plain a metal would have no gap with it either."]}, "run_times": {"this_property": ["HSE06 single point with band energies (8 atoms, 108 k-points, bands at 7 k-points): 26 s on 16 vCPUs (AMD EPYC)."]}}